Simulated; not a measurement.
{"formula": "Hf2TiS6", "space_group": "C2/m", "property": "Seebeck coefficient against doping and temperature", "of": {"carriers": "holes"}, "method": {"name": "Boltzmann equation at a constant relaxation time, on HSE06's bands with spin–orbit coupling, as our own script fitted them to its levels and r²SCAN's", "program": "The DFT code and BoltzTraP2 26.3.1", "known_error": "In our tests on 16 doped crystals with gaps under 1 eV in r²SCAN, it missed 66 measured coefficients by 20 μV/K in the median, and nine in ten by under 70. Our checks add no k-points between the lines that a note describes, so a value can occasionally be off by several times what they show, above all where many bands cross near an edge, as in a supercell."}, "notes": ["Each mass is that of one parabolic band with as many holes and the same conductivity or Seebeck coefficient. Those are of the holes alone, and count the undoped crystal's own among them.", "The values without an axis are for grains of all orientations side by side. In so low a symmetry the axes are the conductivity's principal ones, which are found anew at each doping and temperature.", "While one sign of carrier conducts, the coefficient depends on how the relaxation time changes with energy, and not on its length. The second set of values has scattering in proportion to the density of states, which in doped crystals missed measurements by more, nearly always falling short, and sometimes had the wrong sign.", "The highest power factor is sought among the dopings of 10¹⁷ to 10²¹ per cm³ that give the coefficient the carriers' own sign, and leave the Fermi level within 0.5 eV of the gap.", "Doping only moves the Fermi level in the static crystal's bands, which is crude at 10²¹ per cm³. Phonon drag and polarons are left out, and whether the crystal can be so doped or so heated isn't calculated."], "caution": "Some of these results are doubtful; see the notes after them.", "values": {"net_doping_per_cm3": [1e+18, 1e+19, 1e+20, 1e+21], "seebeck_coefficient_microvolt_per_K": {"300 K": [583, 385, 191, 51], "600 K": [660, 462, 266, 97], "900 K": [691, 510, 314, 133]}, "seebeck_coefficient_with_scattering_by_density_of_states_microvolt_per_K": {"300 K": [561, 364, 171, 30], "600 K": [629, 431, 234, 65], "900 K": [661, 472, 275, 96]}, "seebeck_coefficient_by_axis_microvolt_per_K": {"best conducting": {"300 K": [564, 366, 172, 32], "600 K": [631, 433, 237, 67], "900 K": [670, 475, 278, 99]}, "second": {"300 K": [630, 431, 229, 65], "600 K": [700, 501, 302, 116], "900 K": [728, 543, 344, 150]}, "third": {"300 K": [627, 428, 226, 67], "600 K": [700, 501, 303, 120], "900 K": [695, 546, 349, 157]}}, "conductivity_over_relaxation_time_1e18_per_ohm_m_s": {"300 K": [0.038, 0.38, 3.8, 37], "600 K": [0.038, 0.38, 3.8, 37], "900 K": [0.038, 0.37, 3.7, 36]}, "conductivity_over_relaxation_time_by_axis_1e18_per_ohm_m_s": {"best conducting": {"300 K": [0.079, 0.79, 7.5, 48], "600 K": [0.065, 0.65, 6.3, 45], "900 K": [0.056, 0.55, 5.4, 41]}, "second": {"300 K": [0.017, 0.18, 2.0, 33], "600 K": [0.024, 0.24, 2.6, 33], "900 K": [0.029, 0.29, 2.9, 34]}, "third": {"300 K": [0.017, 0.17, 1.9, 31], "600 K": [0.023, 0.23, 2.5, 32], "900 K": [0.029, 0.28, 2.8, 33]}}, "undoped_seebeck_coefficient_microvolt_per_K": {"600 K": 133, "900 K": 130}, "undoped_seebeck_coefficient_with_scattering_by_density_of_states_microvolt_per_K": {"600 K": 451, "900 K": 369}, "undoped_seebeck_coefficient_by_axis_microvolt_per_K": {"best conducting": {"600 K": -642, "900 K": -348}, "second": {"600 K": 1028, "900 K": 735}, "third": {"600 K": 327, "900 K": 262}}, "undoped_conductivity_over_relaxation_time_1e18_per_ohm_m_s": {"600 K": 6.4e-05, "900 K": 0.0072}, "undoped_conductivity_over_relaxation_time_by_axis_1e18_per_ohm_m_s": {"best conducting": {"600 K": 8.7e-05, "900 K": 0.0099}, "second": {"600 K": 6.7e-05, "900 K": 0.0067}, "third": {"600 K": 3.6e-05, "900 K": 0.0049}}, "undoped_carriers_of_each_sign_per_cm3": {"600 K": 950000000000000.0, "900 K": 1.1e+17}, "fermi_level_below_the_valence_band_top_eV": {"300 K": [-0.11, -0.05, 0.02, 0.19], "600 K": [-0.27, -0.15, -0.03, 0.18], "900 K": [-0.45, -0.28, -0.09, 0.16]}, "conductivity_mass_in_electron_masses": {"300 K": [0.74, 0.74, 0.74, 0.75], "600 K": [0.75, 0.75, 0.75, 0.76], "900 K": [0.76, 0.76, 0.76, 0.78]}, "seebeck_mass_in_electron_masses": {"300 K": [2.0, 2.0, 1.9, 1.7], "600 K": [1.8, 1.8, 1.8, 1.7], "900 K": [1.8, 1.8, 1.8, 1.7]}, "highest_power_factor_over_relaxation_time_1e10_W_per_m_K2_s": {"300 K": 14, "600 K": 37, "900 K": 64}, "doping_at_that_power_factor_per_cm3": {"300 K": 2e+20, "600 K": 5e+20, "900 K": 9e+20}, "seebeck_coefficient_at_that_power_factor_microvolt_per_K": {"300 K": 154, "600 K": 140, "900 K": 143}, "gap_of_these_bands_eV": 1.28}, "structure": {"cell": {"a": 13.21, "b": 3.564, "c": 8.495, "beta": 105.65}, "sites": [["Hf", "4i", 0.3342, 0, 0.6719], ["Ti", "2a", 0, 0, 0], ["S", "4i", 0.0262, 0, 0.2949], ["S", "4i", 0.306, 0, 0.3623], ["S", "4i", 0.3689, 0, 0.9778]], "relaxed_in": "r²SCAN+rVV10", "starting_structure": "a calculated one from the Alexandria database"}, "ground_state": {"method": "r²SCAN+rVV10", "program": "dft", "energy_above_hull_meV_per_atom": 14, "magnetic_order": "none"}, "notes_on_the_results": {"notes": ["The bands are r²SCAN's, corrected by a fit to HSE06's own levels at 40 k-points. Near the edges the fit misses a point that is left out of it by about 6 meV, on average.", "The bands have a gap of 1.28 eV, against a gap of 0.71 eV in r²SCAN with spin–orbit coupling.", "Within 0.3 eV of their top, the valence bands have maxima at Γ (one valley, shared by 2 bands) and at Γ (one valley, 0.20 eV lower).", "The sums count the calculated bands' states within 1.2 eV of the band edges, with BoltzTraP2's limit on the Fermi function's argument (fd._FD_XMAX) set to 60. For the second set, our script finds the mean squared velocity at each energy in bins of 0.005 meV, on up to eight randomly shifted k-meshes.", "BoltzTraP2 interpolated the bands from 1,424 k-points that symmetry leaves distinct, and misses further points near the edges by about 1 meV. The crystal's lattice planes lie up to 8.2 Å apart, so each k-point near a band edge was put on a line of 12 across the zone, at right angles to those planes. As a check, the sums were repeated with lines of half as many, and with a Fourier series that is smoother from one line to the next, each time with other random shifts. That changes the given tables of Seebeck coefficients and conductivities by 5% or less, with a coefficient's size taken as at least 86 μV/K and at most 500.", "The undoped crystal's own electrons and holes change the coefficient by 10 μV/K or more up to 10¹⁸ per cm³ at 900 K, and the second set's often at heavier doping and lower temperature too. Those values hang on the gap, and on giving electrons and holes the same relaxation time.", "The undoped values hang on the gap, and the coefficient above all on the assumption that electrons and holes have the same relaxation time. At 600 K they hold only for a perfect crystal, since a real one's defects can outnumber so few carriers. At 300 K so few carriers cross the gap that they aren't given.", "The remaining notes are on the crystal's structure and ground state.", "At its size, the gap in r²SCAN+rVV10 is typically 20 to 40% too narrow, by our tests, and can be under half the real one."]}, "run_times": {"this_property": ["r²SCAN single point, 2 runs (9 atoms): 7 s (60 k-points) and 16 s (225 k-points) on 4 vCPUs (AMD EPYC).", "r²SCAN single point with band energies (9 atoms, 120 k-points, bands at 206 k-points): 10 s on 16 vCPUs (AMD EPYC).", "r²SCAN single point with band energies (9 atoms, 120 k-points, bands at 52 k-points): 15 s on 4 vCPUs (AMD EPYC).", "r²SCAN+SOC single point with band energies, 8 runs (9 atoms, 120 k-points): from 9 s (bands at 9 k-points) to 38 s (bands at 64 k-points) on 16 vCPUs, summing to 2.7 min.", "Gaussian-process model of a hybrid's correction to the bands, 3 runs: 2 s each on 4 vCPUs (AMD EPYC), summing to 6 s.", "HSE06+SOC single point with band energies, 2 runs (9 atoms, 25 k-points, light settings): 54 s (bands at 18 k-points) and 89 s (bands at 13 k-points) on 16 vCPUs.", "r²SCAN+SOC single point with band energies, 6 runs (9 atoms, 120 k-points, bands at 141 k-points): 20 to 95 s each on 16 vCPUs (Intel Xeon), summing to 5.2 min.", "BoltzTraP2, band interpolation and Boltzmann transport, 3 runs (9 atoms, 10 bands): from 19 s to 28 s (both of those: 1,424 irreducible k-points) on 4 vCPUs, summing to 67 s.", "BoltzTraP2, band interpolation and search for valleys (9 atoms, 10 bands, 584 irreducible k-points): 6 s on 4 vCPUs (Intel Xeon).", "Together these used 2.9 vCPU-hours."]}}